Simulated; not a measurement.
{"formula": "Rb4PaPu3S8", "space_group": "R-3m", "property": "band gap", "method": {"name": "HSE06, without phonons or spin–orbit coupling", "program": "dft"}, "notes": ["HSE06 exaggerates a metal's splitting of the spins, and can make a half-metal of one that really has no such gap, or no moments.", "The calculation keeps the crystal's symmetry, so it could miss a gap that needs orbitals or charges to order, or atoms to pair.", "The remaining notes are on the crystal's structure and ground state.", "Few compounds of Pa have been made, so a missing competing phase is likelier than usual.", "A partly filled 5f shell has several states in r²SCAN, and a calculation can end in one that is up to 0.1 eV per atom above the lowest, with another gap and another ranking of the magnetic orders.", "The ground state's moments on protactinium and plutonium are the spins alone, without the orbital moments that spin–orbit coupling brings. The real moments on protactinium and plutonium, and their order, may be quite different, or they may vanish.", "r²SCAN+rVV10 can give a metal moments that are too large, or that the real one lacks, and can choose the wrong order."], "caution": "Some of these results are doubtful; see the notes after them.", "values": {"band_gap_eV": 0.0, "gap_of_one_spin_eV": 3.87}, "structure": {"cell": {"a": 8.328, "c": 22.739}, "sites": [["Rb", "3a", 0, 0, 0], ["Rb", "9e", 0.5, 0, 0], ["Pa", "3b", 0, 0, 0.5], ["Pu", "9d", 0.5, 0, 0.5], ["S", "6c", 0, 0, 0.2324], ["S", "18h", 0.1621, 0.8379, 0.5652]], "relaxed_in": "r²SCAN+rVV10", "starting_structure": "a calculated one from the Alexandria database"}, "ground_state": {"method": "r²SCAN+rVV10", "program": "dft", "energy_above_hull_meV_per_atom": 0, "band_gap_eV": 0.0, "band_gap_with_spin_orbit_eV": 0.0, "magnetic_order": "ferromagnetic", "kind_of_order_is_decided_in_this_method": false}, "notes_on_the_results": {"notes": ["It is a half-metal in HSE06: the minority spin has a gap of 3.87 eV, with the Fermi level about 3.7 eV above the gap's lower edge.", "HSE06's state is the lower of two that were found with the d or f orbitals filled differently, by 24 meV per atom.", "In r²SCAN+rVV10 it is a half-metal too.", "The remaining notes are on the crystal's structure and ground state.", "The magnetic order is undecided, since the lowest states are too close to rank with confidence.", "The ground state's Fermi level lies less than 0.1 eV above a gap of about 0.4 eV, with 1 electron between them for every 16 atoms. r²SCAN puts the filled 5f levels of protactinium and plutonium too high and the empty ones too low, which can close a gap, and then makes its magnetic order unreliable."], "on_the_method": {"known_error": "In our tests HSE06 and r²SCAN disagreed on which magnets are half-metals, as on Co₂MnSi and Co₂FeSi, and we have no test of one spin's gap against measurement."}}, "run_times": {"this_property": ["HSE06 single point with band energies (16 atoms, 50 k-points, bands at 4 k-points, spin-polarised): 20 min on 16 vCPUs (AMD EPYC).", "HSE06 single point with band energies (16 atoms, 50 k-points, bands at 4 k-points, spin-polarised): 47 min on 32 vCPUs (Intel Xeon).", "PBEsol+U single point, 7 runs (16 atoms, 9 k-points, spin-polarised): 48 s to 6.0 min each on 4 vCPUs (Intel Xeon), summing to 28 min.", "PBEsol+U search for the lowest filling of the orbitals (16 atoms, 9 k-points, spin-polarised, light settings): 6.9 min on 4 vCPUs (Intel Xeon).", "Together these used 33 vCPU-hours."]}}